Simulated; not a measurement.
{"series": "The resistance of the Σ21 (111) twist boundary in cubic conductors", "what_changes": "the conductor, and with it any crystal structure and the boundary's lowest form, such as which element lies on its plane", "about": "These values are gathered from the members' own records, and the series may have further members that aren't given here. A pair of members is compared in the methods that have both. The methods disagree on it if two put it in opposite orders, each by more than any stated margin, and it's otherwise too close to tell if one is within that margin. Signs are counted likewise. A percentage is null where the mean size is within the margin. Agreement between methods doesn't show that they're right.", "quantities": [{"quantity": "the specific resistance at 300 K, in fΩ m²", "methods_and_checks": [{"for": ["Cu (fcc)", "Ag (fcc)", "Al (fcc)", "Rh (fcc)"], "about": "Landauer transmission from plane-wave DFT, in r²SCAN, PBEsol and LAK (the meta-GGA of Lebeda, Aschebrock and Kümmel), across one flat, ordered boundary that r²SCAN relaxed from potentials' proposals. The resistance leaves out the perfect crystals' ballistic one. This method missed its lab check. As a share of what measured polycrystals show for each boundary crossed, which is itself uncertain by up to twofold, the median resistance of clean coincidence boundaries was about 90% in Al, 20% in Cu and 20% in Ni. Against less certain measurements it was about 50% in Au and 80% in Mo. Aluminium's coherent twin resisted 9 times as much as in its one measurement, in each of two programs. Earlier studies by this method missed too, as real boundaries in bulk metals resisted more than the calculated ones."}, {"for": ["Au (fcc)", "Ir (fcc)"], "about": "Landauer transmission from plane-wave DFT, in r²SCAN, PBEsol, LAK (the meta-GGA of Lebeda, Aschebrock and Kümmel) and PBEsol+SOC (with spin–orbit coupling), across one flat, ordered boundary that r²SCAN relaxed from potentials' proposals. The resistance leaves out the perfect crystals' ballistic one. This method missed its lab check. As a share of what measured polycrystals show for each boundary crossed, which is itself uncertain by up to twofold, the median resistance of clean coincidence boundaries was about 90% in Al, 20% in Cu and 20% in Ni. Against less certain measurements it was about 50% in Au and 80% in Mo. Aluminium's coherent twin resisted 9 times as much as in its one measurement, in each of two programs. Earlier studies by this method missed too, as real boundaries in bulk metals resisted more than the calculated ones."}, {"for": ["CoSi2 (fluorite)", "NiSi2 (fluorite)", "TiN (rock salt)"], "about": "Landauer transmission from plane-wave DFT, in r²SCAN, PBEsol and LAK (the meta-GGA of Lebeda, Aschebrock and Kümmel), across one flat, ordered boundary that r²SCAN relaxed from potentials' proposals. The resistance leaves out the perfect crystals' ballistic one. We found no usable measurement of the resistance of a boundary or fault in such a compound. On elemental metals' clean boundaries this method missed its lab check, as in earlier studies, since real polycrystals resisted up to several times as much."}, {"for": ["Ni (fcc)"], "about": "The resistance leaves out the perfect crystals' ballistic one. In a magnet each spin's resistance is found alone, and the two are combined in parallel. This method missed its lab check. As a share of what measured polycrystals show for each boundary crossed, which is itself uncertain by up to twofold, the median resistance of clean coincidence boundaries was about 90% in Al, 20% in Cu and 20% in Ni. Against less certain measurements it was about 50% in Au and 80% in Mo. Aluminium's coherent twin resisted 9 times as much as in its one measurement, in each of two programs. Earlier studies by this method missed too, as real boundaries in bulk metals resisted more than the calculated ones."}, {"for": ["Pt (fcc)"], "about": "The resistance leaves out the perfect crystals' ballistic one. This method missed its lab check. As a share of what measured polycrystals show for each boundary crossed, which is itself uncertain by up to twofold, the median resistance of clean coincidence boundaries was about 90% in Al, 20% in Cu and 20% in Ni. Against less certain measurements it was about 50% in Au and 80% in Mo. Aluminium's coherent twin resisted 9 times as much as in its one measurement, in each of two programs. Earlier studies by this method missed too, as real boundaries in bulk metals resisted more than the calculated ones."}], "members": [{"member": "Cu (fcc)", "r²SCAN": 0.101, "PBEsol": 0.103, "LAK": 0.102}, {"member": "Ag (fcc)", "r²SCAN": 0.0889, "PBEsol": 0.0997, "LAK": 0.0831}, {"member": "Al (fcc)", "r²SCAN": 0.273, "PBEsol": 0.227, "LAK": 0.289}, {"member": "Au (fcc)", "r²SCAN": 0.131, "PBEsol": 0.149, "LAK": 0.115, "PBEsol+SOC": 0.165}, {"member": "CoSi2 (fluorite)", "r²SCAN": 1.87, "PBEsol": 1.77, "LAK": 1.96}, {"member": "Ir (fcc)", "note": "In PBEsol+SOC: the program didn't reach its target for the k-points.", "r²SCAN": 0.443, "PBEsol": 0.432, "LAK": 0.463, "PBEsol+SOC": 0.465}, {"member": "Ni (fcc)"}, {"member": "NiSi2 (fluorite)", "r²SCAN": 3.64, "PBEsol": 3.19, "LAK": 3.96}, {"member": "Pt (fcc)"}, {"member": "Rh (fcc)", "r²SCAN": 0.281, "PBEsol": 0.285, "LAK": 0.276}, {"member": "TiN (rock salt)", "note": "In the transmission's longer slab r²SCAN leaves a force of 0.27 eV/Å on a relaxed atom.", "r²SCAN": 0.936, "PBEsol": 0.913, "LAK": 0.947}]}]}